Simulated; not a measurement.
{"material": "amorphous SiO₂/largely crystalline HfO₂ with an oxide layer of 50% Dy and 50% Po", "family": "dipole layers between amorphous silica and largely crystalline hafnia", "design": {"dopant": "Dy", "codopant": "Po", "share": 50}, "added_cations_1e14_per_cm2": {"Dy": 3.63, "Po": 3.63}, "method": "Learned potentials made this structure. NEP89 quenched the two films, and PET-MAD relaxed them, and then, with every mass set to 25 u, melted the middle of the stack at 5000 K, held it at 3200 K for 4.5 ps, cooled it to 1400 K in 9 ps and then to 100 K, and relaxed it. r²SCAN in our DFT code at 500 eV (PAW, Γ point, dipole correction) then relaxed it for up to 12 steps, towards 0.12 eV/Å. Atoms tagged 0 stayed where the potentials put them, and those tagged 2 moved as one body. The undoped stacks' and crystalline oxides' values were calculated beforehand in our DFT code, with the same PAW files. A threshold shift is the vacuum step of a blank, which is the same stack with a layer of HfO₂, less this stack's. The learned potential is poor for open 4f shells, so it melted Y in place of Dy, and only the DFT relaxation tells the two apart. There Dy is trivalent, with its 4f electrons held in the core, so their levels are left out of the gap.", "check_against_measurements": "This method missed its check: for six elements, differences between mean shifts were 0.32 V off, where 0.25 was allowed and predicting no change gives 0.44. That supports a large change's direction, and not its size. The other quantities are unchecked. Measured with Dy alone, in other stacks: about −0.25 V from a 1 nm cap, of which an unknown share reached the interface (Van Elshocht et al., Journal of Vacuum Science and Technology B 27, 209, 2009). No measured shift was compared for Po.", "limits": "There is no silicon channel, gate metal or fixed charge, and the layer was put at the interface by hand. The potentials have no explicit long-range electrostatics. PET-MAD's energies favour large dipoles more than r²SCAN's do, so it probably exaggerates differences between layers. The slab's free faces can set its gap. The melt's height is fixed by an assumed volume for each oxide, which the added thickness mostly repeats.", "note": "This is one small glass. Its step scatters from glass to glass by 0.6 to 1.2 V, depending on the layer, so only the mean of many is a prediction. A state's shares are as our DFT code divides it among the atoms, and another division would give other shares.", "caution": "Some of these results are doubtful; see the notes after them.", "zero_of_the_shifts": "The blank only adds HfO₂ to HfO₂, which should shift nothing, yet its vacuum step lies 0.26 ± 0.05 V from that of the stack with no layer, for an unknown cause. So the zero of these shifts is unsure by about that much, and those from the blank were mostly more negative than the measured ones.", "threshold_shift_of_all_cells_V": {"mean": -0.681, "standard_error": 0.073, "cells": 126, "mean_from_the_stack_with_no_layer": -0.402}, "r2SCAN": {"vacuum_step_hafnia_less_silica_eV": -0.338, "slab_gap_eV": 2.881, "highest_filled_state_shares": {"O": 0.95, "Si": 0.0, "Hf": 0.05, "Dy": 0.0, "Po": 0.0}, "lowest_empty_state_shares": {"O": 0.46, "Si": 0.02, "Hf": 0.03, "Dy": 0.0, "Po": 0.5}, "threshold_shift_V": -1.251, "largest_force_left_eV_per_angstrom": 0.3, "dopants": {"Dy": {"effective_coordination_number": 5.91, "oxygen_bond_angstrom": 2.282, "share_of_its_oxygens_on_Si": 0.48, "share_of_its_oxygens_on_Hf": 0.57}, "Po": {"effective_coordination_number": 3.47, "oxygen_bond_angstrom": 2.057, "share_of_its_oxygens_on_Si": 0.29, "share_of_its_oxygens_on_Hf": 0.64}}, "Si_O_Si_bridges": 40, "oxygens_on_one_Si": 16, "O_O_bonds": 0}, "structure_from_the_learned_potentials": {"cell_angstrom": [10.5, 10.5, 29.0], "elements": "O Si O O Si O O O O O O O Si Si O O Si Si O O Si O O O O O O Si Si O Si Si O Si Si Si O Si O O O Si Si O O O O O Si Si O O Si Si O O O O O O Si O O O O Si O O O O Si O O O O Hf O O Hf O O O O O O O Hf O O O O O O Hf O O O O Hf O O O Hf Hf O O Hf Hf O O O O O O O O Hf O Hf O Hf Hf O Hf O Hf O Hf O Hf Hf O Hf O O Hf O Hf Hf O O Hf O Hf O O Dy O Dy O O O Po O O O Dy O Po Po O O O O Dy Po", "tags": "1110101000100111000001001001111110110001010111110001001000010100101100101222221122111122212121221122121111222111111212221222212121112121222112111111111111111111111111", "positions_angstrom": [[2.086, 5.392, 9.986], [1.258, 6.682, 10.572], [0.068, 1.164, 9.781], [10.174, 3.996, 5.107], [5.138, 8.306, 11.66], [6.128, 1.006, 5.584], [5.736, 1.803, 10.059], [4.032, 7.667, 8.208], [0.287, 7.834, 7.422], [8.171, 8.088, 7.772], [6.602, 8.866, 11.788], [9.475, 1.37, 5.498], [5.433, 10.312, 6.479], [2.926, 4.136, 9.37], [9.525, 9.141, 9.746], [9.175, 0.057, 11.743], [9.619, 8.668, 8.172], [2.504, 10.096, 6.74], [2.319, 4.42, 5.485], [2.261, 8.677, 5.938], [0.765, 8.012, 5.878], [7.019, 6.858, 9.891], [1.303, 0.606, 6.368], [10.314, 9.224, 5.267], [7.824, 6.099, 12.219], [5.412, 8.695, 6.161], [7.575, 3.194, 5.408], [6.843, 5.482, 15.419], [9.487, 5.88, 16.571], [4.06, 3.788, 10.453], [6.633, 5.874, 11.199], [9.282, 0.263, 10.156], [10.095, 3.896, 9.674], [4.936, 7.294, 6.904], [5.415, 3.088, 11.011], [0.54, 2.656, 10.136], [6.409, 2.52, 7.711], [6.594, 1.3, 8.772], [6.242, 6.45, 7.351], [1.944, 2.842, 9.385], [8.523, 5.543, 8.33], [1.1, 8.043, 13.283], [10.264, 0.127, 6.152], [8.03, 0.931, 9.398], [0.553, 2.685, 11.787], [1.38, 4.26, 14.174], [6.493, 4.312, 10.802], [1.676, 9.596, 13.146], [9.132, 2.937, 5.815], [0.816, 5.0, 5.739], [6.099, 10.469, 7.962], [1.891, 7.95, 9.812], [6.217, 2.586, 6.086], [9.75, 4.507, 8.204], [10.015, 8.281, 13.38], [9.269, 3.171, 7.419], [0.504, 5.069, 7.337], [4.152, 6.164, 6.027], [0.719, 6.55, 5.174], [4.221, 8.954, 10.462], [3.755, 4.588, 6.258], [1.659, 0.341, 19.293], [2.544, 9.824, 8.332], [3.454, 4.271, 7.822], [10.179, 6.672, 10.515], [7.463, 6.754, 8.344], [5.174, 6.609, 11.598], [1.636, 6.944, 12.176], [3.888, 0.28, 6.338], [4.923, 3.544, 5.759], [3.21, 8.626, 9.228], [9.679, 10.195, 7.614], [8.622, 2.595, 18.383], [2.706, 2.498, 21.873], [10.48, 2.49, 22.068], [4.11, 7.739, 22.363], [2.738, 0.741, 23.824], [7.989, 0.742, 23.825], [3.053, 9.831, 14.726], [4.29, 9.596, 18.119], [10.474, 5.986, 22.072], [7.984, 4.24, 23.839], [1.975, 9.558, 16.342], [3.326, 1.866, 17.479], [4.546, 0.579, 14.893], [6.783, 7.808, 19.284], [9.356, 4.237, 22.364], [2.734, 4.238, 23.834], [0.299, 0.735, 23.883], [1.033, 2.736, 19.156], [2.697, 5.984, 21.876], [1.887, 1.203, 14.6], [7.947, 5.984, 21.878], [7.808, 6.111, 19.796], [7.956, 2.5, 21.878], [10.48, 9.484, 22.064], [6.655, 9.36, 16.772], [3.972, 7.667, 20.252], [1.447, 2.489, 23.456], [7.986, 7.737, 23.829], [8.86, 0.26, 15.092], [5.545, 7.744, 23.893], [5.403, 0.782, 17.707], [5.403, 2.377, 14.574], [9.519, 2.623, 13.998], [3.563, 4.242, 20.104], [4.11, 4.241, 22.363], [6.698, 2.492, 23.46], [5.226, 9.489, 22.072], [9.221, 9.775, 17.983], [9.249, 0.6, 20.247], [1.776, 8.089, 18.848], [9.115, 7.738, 20.302], [6.276, 5.858, 16.855], [6.929, 3.9, 15.033], [0.295, 7.738, 23.888], [10.216, 4.146, 18.685], [5.55, 0.741, 23.886], [9.362, 7.735, 22.36], [5.542, 4.24, 23.892], [8.034, 9.421, 19.753], [4.115, 0.742, 22.36], [2.734, 7.737, 23.831], [6.694, 5.99, 23.464], [5.231, 2.493, 22.071], [10.464, 0.958, 18.627], [5.223, 5.992, 22.077], [3.019, 9.442, 19.692], [2.704, 9.488, 21.875], [2.782, 6.064, 19.629], [1.951, 7.675, 16.899], [1.07, 5.492, 18.932], [1.446, 9.485, 23.456], [4.02, 7.954, 15.671], [7.956, 9.488, 21.876], [3.11, 2.346, 19.498], [0.292, 4.236, 23.89], [9.366, 0.737, 22.358], [6.696, 9.489, 23.458], [3.982, 0.727, 20.304], [8.844, 5.859, 18.074], [1.442, 5.984, 23.46], [6.024, 6.352, 14.304], [7.132, 2.648, 19.782], [6.773, 0.444, 19.194], [1.887, 7.497, 14.598], [5.306, 7.611, 17.628], [5.31, 2.424, 18.907], [10.411, 0.581, 13.456], [9.166, 4.4, 20.307], [0.066, 7.058, 16.498], [6.61, 4.527, 19.836], [4.0, 6.608, 14.078], [10.015, 4.338, 16.543], [0.091, 1.652, 16.771], [5.384, 2.651, 12.568], [8.654, 8.028, 11.653], [3.892, 3.426, 15.124], [8.535, 9.076, 16.15], [2.057, 2.734, 15.915], [3.404, 6.404, 17.726], [4.223, 8.438, 13.086], [6.488, 1.682, 16.267], [8.404, 6.085, 15.375], [8.586, 2.444, 16.066], [10.296, 4.22, 13.037]]}, "structure_after_r2SCAN": {"cell_angstrom": [10.5, 10.5, 29.0], "elements": "O Si O O Si O O O O O O O Si Si O O Si Si O O Si O O O O O O Si Si O Si Si O Si Si Si O Si O O O Si Si O O O O O Si Si O O Si Si O O O O O O Si O O O O Si O O O O Si O O O O Hf O O Hf O O O O O O O Hf O O O O O O Hf O O O O Hf O O O Hf Hf O O Hf Hf O O O O O O O O Hf O Hf O Hf Hf O Hf O Hf O Hf O Hf Hf O Hf O O Hf O Hf Hf O O Hf O Hf O O Dy O Dy O O O Po O O O Dy O Po Po O O O O Dy Po", "tags": "1110101000100111000001001001111110110001010111110001001000010100101100101222221122111122212121221122121111222111111212221222212121112121222112111111111111111111111111", "positions_angstrom": [[2.064, 5.367, 9.977], [1.261, 6.675, 10.551], [0.064, 1.145, 9.717], [10.174, 3.996, 5.107], [5.127, 8.328, 11.617], [6.128, 1.006, 5.584], [5.716, 1.797, 10.039], [4.032, 7.667, 8.208], [0.287, 7.834, 7.422], [8.171, 8.088, 7.772], [6.596, 8.875, 11.784], [9.475, 1.37, 5.498], [5.433, 10.312, 6.479], [2.903, 4.118, 9.347], [9.521, 9.139, 9.742], [9.206, 0.072, 11.732], [9.619, 8.668, 8.172], [2.504, 10.096, 6.74], [2.319, 4.42, 5.485], [2.261, 8.677, 5.938], [0.765, 8.012, 5.878], [7.024, 6.883, 9.878], [1.303, 0.606, 6.368], [10.314, 9.224, 5.267], [7.789, 6.089, 12.173], [5.412, 8.695, 6.161], [7.575, 3.194, 5.408], [6.742, 5.56, 15.262], [9.372, 5.962, 16.355], [3.999, 3.742, 10.454], [6.589, 5.886, 11.162], [9.287, 0.262, 10.148], [10.09, 3.882, 9.668], [4.936, 7.294, 6.904], [5.386, 3.085, 10.974], [0.555, 2.627, 10.069], [6.409, 2.52, 7.711], [6.594, 1.3, 8.772], [6.242, 6.45, 7.351], [1.926, 2.826, 9.272], [8.523, 5.543, 8.33], [1.043, 7.98, 13.289], [10.264, 0.127, 6.152], [8.022, 0.926, 9.407], [0.646, 2.684, 11.705], [1.393, 4.288, 13.997], [6.427, 4.333, 10.742], [1.638, 9.516, 13.16], [9.132, 2.937, 5.815], [0.816, 5.0, 5.739], [6.099, 10.469, 7.962], [1.918, 7.939, 9.814], [6.217, 2.586, 6.086], [9.75, 4.507, 8.204], [9.959, 8.229, 13.339], [9.269, 3.171, 7.419], [0.504, 5.069, 7.337], [4.152, 6.164, 6.027], [0.719, 6.55, 5.174], [4.248, 9.014, 10.413], [3.755, 4.588, 6.258], [1.563, 0.441, 19.103], [2.544, 9.824, 8.332], [3.454, 4.271, 7.822], [10.182, 6.663, 10.479], [7.463, 6.754, 8.344], [5.134, 6.642, 11.498], [1.621, 6.921, 12.155], [3.888, 0.28, 6.338], [4.923, 3.544, 5.759], [3.219, 8.636, 9.219], [9.679, 10.195, 7.614], [8.641, 2.633, 18.145], [2.653, 2.568, 21.625], [10.427, 2.56, 21.82], [4.057, 7.809, 22.116], [2.685, 0.811, 23.576], [7.936, 0.812, 23.577], [3.065, 9.906, 14.674], [4.142, 9.663, 17.875], [10.421, 6.056, 21.824], [7.931, 4.311, 23.591], [1.829, 9.582, 16.142], [3.25, 1.902, 17.259], [4.52, 0.677, 15.044], [6.733, 7.868, 19.072], [9.304, 4.307, 22.116], [2.681, 4.308, 23.586], [0.246, 0.805, 23.635], [1.016, 2.835, 18.797], [2.644, 6.054, 21.628], [1.961, 1.271, 14.395], [7.894, 6.054, 21.63], [7.734, 6.158, 19.573], [7.903, 2.57, 21.63], [10.427, 9.555, 21.817], [6.508, 9.427, 16.594], [3.928, 7.732, 19.958], [1.394, 2.559, 23.208], [7.933, 7.807, 23.581], [8.743, 0.308, 14.922], [5.492, 7.814, 23.645], [5.307, 0.809, 17.44], [5.38, 2.484, 14.523], [9.514, 2.654, 13.808], [3.49, 4.333, 19.856], [4.057, 4.311, 22.115], [6.645, 2.562, 23.212], [5.173, 9.559, 21.824], [9.136, 9.85, 17.723], [9.19, 0.672, 19.99], [1.65, 8.174, 18.71], [9.064, 7.798, 20.045], [6.151, 5.968, 16.678], [6.876, 3.974, 14.901], [0.242, 7.808, 23.64], [10.167, 4.24, 18.44], [5.497, 0.811, 23.638], [9.309, 7.805, 22.113], [5.49, 4.311, 23.644], [7.982, 9.48, 19.528], [4.062, 0.812, 22.112], [2.681, 7.807, 23.583], [6.641, 6.06, 23.216], [5.178, 2.563, 21.823], [10.395, 1.044, 18.364], [5.17, 6.062, 21.829], [2.919, 9.539, 19.484], [2.651, 9.558, 21.627], [2.672, 6.138, 19.429], [1.769, 7.71, 16.781], [0.974, 5.637, 18.625], [1.393, 9.555, 23.208], [3.956, 8.041, 15.518], [7.903, 9.558, 21.628], [3.079, 2.425, 19.271], [0.239, 4.306, 23.642], [9.314, 0.807, 22.11], [6.643, 9.559, 23.21], [3.928, 0.788, 20.062], [8.712, 5.851, 17.836], [1.389, 6.055, 23.212], [5.89, 6.346, 14.121], [7.078, 2.65, 19.528], [6.702, 0.487, 18.949], [1.749, 7.313, 14.586], [5.157, 7.687, 17.537], [5.242, 2.47, 18.666], [10.418, 0.571, 13.474], [9.156, 4.493, 20.068], [-0.154, 7.23, 16.363], [6.587, 4.534, 19.603], [3.903, 6.652, 14.0], [9.985, 4.45, 16.279], [0.087, 1.673, 16.451], [5.379, 2.638, 12.52], [8.636, 8.011, 11.614], [3.878, 3.561, 15.019], [8.36, 9.145, 15.957], [2.028, 2.777, 15.756], [3.266, 6.459, 17.506], [4.182, 8.467, 13.005], [6.519, 1.773, 16.132], [8.287, 6.174, 15.173], [8.562, 2.516, 15.854], [10.333, 4.203, 12.86]]}, "notes_on_the_results": {"known_limit": "Where our DFT code holds a lanthanide's 4f shell in the core, it uses pslibrary's PAW files with an added f projector. That projector was set by agreement with VASP, so a repeat in VASP isn't wholly independent. "}, "run_times": ["melt and quench of 2 cells with the learned potential PET-MAD, 64 runs (166 atoms): 2,064 to 7,037 s each on 4 vCPUs (AMD EPYC, Intel Xeon).", "r²SCAN relaxation in our DFT code, 128 runs (166 atoms): 518 to 2,985 s each on 16 vCPUs (AMD EPYC, Intel Xeon).", "HSE06 single point in our DFT code, 4 runs (166 atoms): 875 to 1,582 s each on 16 vCPUs (AMD EPYC, Intel Xeon)."]}